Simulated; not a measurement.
{"formula": "Zr2InN", "space_group": "P6_3/mmc", "property": "Bader charges", "method": {"name": "r²SCAN, with Bader's analysis of the density", "program": "our DFT code", "known_error": "In our tests on over 100 crystals, our DFT code's and VASP's mean charges of an element differed by 0.01 e in the median, and by about 0.3 e at most, in perchlorates, where our DFT code's match a calculation with all the electrons."}, "notes": ["A Bader charge is not an oxidation state: in a salt it's usually smaller, and in an alloy it also counts how the atoms share the space.", "Our own script averages the atoms' charges, and gives any maximum of the density on a bond between two like atoms of a non-metal or metalloid to those atoms.", "Electrons between the atoms, as in an electride, count as an atom's unless the density has a maximum there."], "structure": {"cell": {"a": 3.29, "c": 14.915}, "sites": [["Zr", "4f", "1/3", "2/3", 0.5839], ["In", "2c", "1/3", "2/3", 0.25], ["N", "2a", 0, 0, 0]], "relaxed_in": "r²SCAN", "starting_structure": "a calculated one from the Materials Project"}, "values": {"mean_charges_e": {"Zr": 1.48, "In": -0.97, "N": -1.98}, "mean_basin_volumes_Å3": {"Zr": 14.9, "In": 27.4, "N": 12.7}}, "ground_state": {"method": "r²SCAN", "program": "our DFT code", "energy_above_hull_meV_per_atom": 0, "magnetic_order": "none"}, "run_times": {"this_property": ["Our DFT code, r²SCAN single point with Bader charges (8 atoms, 900 k-points): 11 s on 4 vCPUs (AMD EPYC)."]}}